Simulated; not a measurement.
{"formula": "La3Cu4Al2", "space_group": "C2/m", "property": "orbital make-up of the electronic states", "method": {"name": "r²SCAN, with Löwdin's projections of the states", "program": "our DFT code", "known_error": "In our tests on 61 crystals, our DFT code and VASP agreed within 0.05 eV on a centre and 1 point on a share nine times in ten, but another choice of orbitals often changes a share by 10 to 60% of itself, and typically moves a centre by 0.1 eV, or by 0.3 for an early metal's d and 0.7 for a metal's p."}, "notes": ["Our DFT code projects the states on free atoms' orbitals, made orthogonal by Löwdin's method, and our own script averages over energy, so counts and shares are approximate.", "A shell's centre is the mean energy of the middle 80% of its filled states, over all its element's atoms, and its marks are the means around their 10% and 90% points. Its count includes its share of the bonds, so a formally empty shell has one too.", "Energies are from the Fermi level, and states are counted down to −12 eV, or −17 for La 5d and Al 3p. A shell may have gaps between its marks, so its centre is a mean and needn't be a level. Weight in a distant band can pull a mark far out, and the centre too.", "Densities of states are of both spins, and are converged to about 5%, except beside narrow peaks and in dips. Those at the Fermi level are averaged over about 0.1 eV, so beside a steep edge they take in its tail.", "The rest of the states lies in shells that aren't named, such as most elements' outer s, or in no orbital, as between the atoms. Most metals' empty p shells aren't projected on, so their neighbours' counts and shares take in part of that weight.", "The d shell of La is wide enough to take in part of the neighbours' states, so its weight in the filled states and at the Fermi level can be too high.", "The f shell of La is empty in the free atom, so its count is mixed in from other states, and its weight in the filled states and at the Fermi level depends much on the projection."], "values": {"filled_shells": {"La 5d": {"electrons_per_atom": 2.3, "centre_eV": -1.86, "lower_mark_eV": -5.0, "upper_mark_eV": -0.2}, "La 4f": {"electrons_per_atom": 0.1, "centre_eV": -1.6, "lower_mark_eV": -4.0, "upper_mark_eV": -0.1}, "Cu 3d": {"electrons_per_atom": 9.7, "centre_eV": -3.37, "lower_mark_eV": -4.1, "upper_mark_eV": -2.7}, "Al 3p": {"electrons_per_atom": 2.5, "centre_eV": -2.27, "lower_mark_eV": -5.0, "upper_mark_eV": -0.4}}, "states_at_the_fermi_level_per_eV_per_atom": 0.75, "mean_states_per_eV_per_atom_in_ranges_from_the_fermi_level": {"−1.5 to 0 eV": 0.61, "−0.3 to 0 eV": 0.66, "0 to 0.3 eV": 0.67, "0 to 1.5 eV": 0.79}, "shares_at_the_fermi_level_percent": {"La 5d": 56, "Al 3p": 20, "Cu 3d": 6, "La 4f": 5, "the rest": 13}, "states_at_the_fermi_level_per_eV_per_atom_of_its_element": {"La 5d": 1.25, "La 4f": 0.11, "Cu 3d": 0.11, "Al 3p": 0.67}}, "structure": {"cell": {"a": 10.691, "b": 4.311, "c": 8.452, "beta": 99.89}, "sites": [["La", "2a", 0, 0, 0], ["La", "4i", 0.3719, 0, 0.6217], ["Cu", "4i", 0.0818, 0, 0.646], ["Cu", "4i", 0.2602, 0, 0.9217], ["Al", "4i", 0.3241, 0, 0.2177]], "relaxed_in": "r²SCAN", "starting_structure": "a calculated one from the Alexandria database"}, "ground_state": {"method": "r²SCAN", "program": "our DFT code", "energy_above_hull_meV_per_atom": 3, "magnetic_order": "none"}, "notes_on_the_results": {"notes": ["Within 1.5 eV of the Fermi level the density of states, per eV and atom and averaged over about 0.1 eV, is highest (0.98) at +0.55 eV. It stays above half of that from −1.03 to +1.43 eV. Within 1.5 eV of the Fermi level it is lowest (0.37) at the upper end of that range."]}, "run_times": {"this_property": ["Our DFT code, r²SCAN single point with density of states (9 atoms, 405 k-points, 2,312-point k-mesh for the density of states): 51 s on 16 vCPUs (AMD EPYC)."]}}